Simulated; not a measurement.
{"molecule": "ZnHMe", "what": "How hydrido(methyl)zinc ionises, takes up an electron and breaks into ions, in the gas", "formula": "CH4Zn", "ligands": {"Me": "methyl"}, "about": "Each species is calculated as one molecule in vacuum, in its lowest form found. Molecules are chosen to fill series, and some have never been made.", "series": ["The ions of MHMe, in the gas", "The ions of ZnMeX, in the gas", "The ions of ZnHX, in the gas", "The ions of ZnH₂₋ₙMeₙ, in the gas", "Ions by the loss of H from MHMe, in the gas", "Ions by the loss of X from ZnMeX, in the gas", "Ions by the loss of H from ZnHX, in the gas", "Ions by the loss of Me from MHMe, in the gas", "Ions by the loss of Me from ZnMeX, in the gas", "Ions by the loss of X from ZnHX, in the gas"], "method": {"program": "PySCF 2.15.1, with density fitting. Our own code converges most of its orbitals, by direct minimisation, moves the atoms, and does some of its sums in a faster order.", "structures": "Relaxed in ωB97X-D3(BJ) and def2-TZVP (def2-SVP on C and H past 12 atoms), with core potentials beyond Kr, and with diffuse s and p functions for an anion. Differences of its forces gave the harmonic vibrations. Hirshfeld's charges and spins rest on spherical, spin-restricted Hartree–Fock atoms in their ground configurations, with fractional fillings.", "search": "A neutral's shapes, conformers and spins were searched with the learned potential OrbMol-v2, and then with DFT. Each ion was relaxed in its likely spins, first in def2-SVP, from the neutral's structure, from forms that the potential proposed and, with up to 8 atoms, from stretched and bent ones. It's the lowest form that any start reached, even if its bonds changed. Other isomers weren't searched for, and may lie lower.", "energies": "Differences of single points on those structures, with all electrons and scalar relativity (X2C), in x2c-TZVPPall with diffuse s, p and d functions (on H, x2c-TZVPall with a diffuse s). Each electronic state is the lowest found in ωB97X-D3(BJ), and the other methods start from it. Open shells are unrestricted, and so is a singlet where that was found to lower it. The main method is ωB97M-V, whose VV10 term is added after convergence, and B2GP-PLYP is a double hybrid. Each species has the spin that is lowest in ωB97M-V, unless all three other functionals put another lower. PBE0, and r²SCAN more so, tend to spread a hole or an extra electron too widely, which makes such ions too stable. An anion counts only if it holds its electron, in ωB97M-V and at its own structure, since the energy of one that doesn't depends on the basis.", "CCSD(T)": "On BHandHLYP's determinant of the same state, in x2c-QZVPPall with diffuse s to f functions (on H, x2c-TZVPPall with diffuse s and p). The empty orbitals are cut to the natural ones with fillings over about 10⁻⁴, and MP2 adds the rest. The valence is correlated, with the outer core of groups 1 to 12 and the filled d shell of groups 13 and 14. It isn't extrapolated to a complete basis.", "shared_terms": "Every method's value includes the same spin–orbit shift, from two-component X2C with Boettger's screening, in a split-valence basis, with 30% exact and 70% non-collinear Slater exchange, whose spin part is scaled where a transition metal's spin would otherwise change. In tests that scaling itself lowered a state by up to 0.14 eV (2% of an ionisation energy), and which states had it isn't recorded. The shift can also miss much of a degenerate level's lowering, which matters most in small radicals of heavy metals. Adiabatic values and thresholds are for 0 K, with the same unscaled zero-point energies. Vertical ones have none. An affinity is positive where the anion lies below the neutral.", "neutrals_whose_search_was_refined_in_PBE0-D3(BJ)_in_dft": ["ZnHMe", "ZnMe", "ZnH", "CH3"]}, "checks_against_measurements": ["On 58 measured vertical ionisation energies of main-group molecules (all closed-shell, and mostly halides, hydrides and organics), ωB97M-V is off by a mean of 0.14 eV (1.3%), which passes the limit of 3% that was set beforehand, as do its trends. It had no case like this one, so this counts as unchecked.", "On 34 measured adiabatic ionisation energies of main-group molecules (mostly small hydrides, halides and alkyls, and none of Ga, In, Sn or Zn), ωB97M-V is off by a mean of 0.16 eV (1.6%), which passes the limit of 3% that was set beforehand, as do its trends. It had no case like this one, so this counts as unchecked.", "On 16 measured thresholds of dissociative ionisation (of halomethanes, three hydrides and three carbonyls), ωB97M-V is off by a mean of 0.25 eV (2.1%), which passes the limit of 3% that was set beforehand, as do its trends. It had no case like this one, so this counts as unchecked.", "Vertical affinities and the other thresholds have no check of their own."], "check_of_the_search": "120 of these molecules, of up to 25 atoms, were drawn at random and calculated again from other starts, with twice the search. Of 63 main-group ones, 59 kept their ionisation energies and adiabatic affinity within 0.05 eV (about 0.5% of an ionisation energy), and in 1 a value changed by over 0.2 eV or only one search found the ion. Of 57 with a transition metal, 54 kept their ionisation energies and adiabatic affinity within 0.05 eV (about 0.5% of an ionisation energy), and in none a value changed by over 0.2 eV or only one search found the ion.", "check_in_a_second_code": "Psi4 1.11 repeated ωB97M-V's single points for 56 small molecules drawn at random, from its own first guess and with no search for the electronic state. Of 99 adiabatic ionisation energies and affinities, 88 agree within 0.02 eV (about 0.2% of an ionisation energy, or 1% of an affinity), and 9 differ by over 0.1 eV. In 8 of those Psi4's total energies are the higher, as they would be if it stopped in a higher state. The median difference is 0.3 meV. ", "ionisation": {"vertical_ionisation_energy": {"eV": {"ωB97M-V": 10.06, "PBE0-D3(BJ)": 9.86, "r²SCAN-D4": 9.81, "B2GP-PLYP-D3(BJ)": 9.97, "CCSD(T)": 10.04}, "agreement": "They agree on its sign, and span 0.25 eV (2% of ωB97M-V's).", "of_which_eV": {"spin–orbit": 0.0}}, "adiabatic_ionisation_energy": {"eV": {"ωB97M-V": 9.5, "PBE0-D3(BJ)": 9.37, "r²SCAN-D4": 9.35, "B2GP-PLYP-D3(BJ)": 9.44, "CCSD(T)": 9.51}, "agreement": "They agree on its sign, and span 0.16 eV (2% of ωB97M-V's).", "of_which_eV": {"zero-point": -0.09, "spin–orbit": 0.0}}, "the_ion's_relaxation_from_the_neutral's_structure_in_ωB97M-V_eV": -0.47, "the_orbital_that_is_emptied_in_ωB97M-V": {"percent_on": {"C 2p": 57, "H 1s": 35, "beyond the free atoms' filled and partly filled shells": 5}, "rms_radius_Å": 1.8, "without_that_electron_it_is_a": "doublet"}}, "attachment": {"notes": ["At the neutral's structure, ZnHMe⁻ isn't bound in these calculations, so no vertical affinity is given.", "No form of ZnHMe⁻ was found that holds its electron and lies less than 1 eV above ZnHMe, in ωB97X-D3(BJ) and without zero-point energy."]}, "breaking": {"a_threshold_is": "The least energy that an electron has to bring, for two parts at rest in their lowest forms. An ion can appear later than that, since no barrier or rate of breaking is calculated, and attachment happens only at the molecule's resonances, which aren't calculated either. A negative threshold means that the step gives out energy. To break a bond into neutrals or an ion pair, an electron usually has to excite the molecule first, which can take several eV more than the energy given. Only the breaks that are listed were calculated, and another, such as one within a ligand or the loss of H2 or HX, may need less.", "breaks": [{"parts": [{"species": "ZnMe", "name": "methylzinc", "spins": {"ZnMe": "doublet", "ZnMe⁺": "singlet", "ZnMe⁻": "singlet"}, "in_ωB97M-V_eV": {"adiabatic ionisation energy": 7.25, "adiabatic electron affinity": 0.81}}, {"species": "H", "name": "hydrogen atom", "spins": {"H": "doublet", "H⁺": "singlet", "H⁻": "singlet"}, "in_ωB97M-V_eV": {"adiabatic ionisation energy": 13.45, "adiabatic electron affinity": 0.76}}], "thresholds": [{"bond dissociation energy at 0 K": "ZnHMe → ZnMe + H", "eV": {"ωB97M-V": 3.41, "PBE0-D3(BJ)": 3.23, "r²SCAN-D4": 3.3, "B2GP-PLYP-D3(BJ)": 3.28, "CCSD(T)": 3.41}, "agreement": "They agree on its sign, and span 0.18 eV (5% of ωB97M-V's).", "of_which_eV": {"zero-point": -0.19, "spin–orbit": 0.0}}, {"dissociative ionisation": "e⁻ + ZnHMe → ZnMe⁺ + H + 2 e⁻", "eV": {"ωB97M-V": 10.66, "PBE0-D3(BJ)": 10.53, "r²SCAN-D4": 10.75, "B2GP-PLYP-D3(BJ)": 10.51, "CCSD(T)": 10.64}, "agreement": "They agree on its sign, and span 0.24 eV (2% of ωB97M-V's).", "of_which_eV": {"zero-point": -0.16, "spin–orbit": 0.0}, "dissociation_energy_of_ZnHMe⁺_into_these_in_ωB97M-V_eV": 1.16}, {"dissociative ionisation": "e⁻ + ZnHMe → ZnMe + H⁺ + 2 e⁻", "eV": {"ωB97M-V": 16.86, "PBE0-D3(BJ)": 16.86, "r²SCAN-D4": 16.91, "B2GP-PLYP-D3(BJ)": 16.85, "CCSD(T)": 17.01}, "agreement": "They agree on its sign, and span 0.16 eV (1% of ωB97M-V's).", "of_which_eV": {"zero-point": -0.19, "spin–orbit": 0.0}, "dissociation_energy_of_ZnHMe⁺_into_these_in_ωB97M-V_eV": 7.36}, {"dissociative attachment": "e⁻ + ZnHMe → ZnMe⁻ + H", "eV": {"ωB97M-V": 2.6, "PBE0-D3(BJ)": 2.48, "r²SCAN-D4": 2.57, "B2GP-PLYP-D3(BJ)": 2.51, "CCSD(T)": 2.55}, "agreement": "They agree on its sign, and span 0.12 eV (5% of ωB97M-V's).", "of_which_eV": {"zero-point": -0.25, "spin–orbit": 0.0}}, {"dissociative attachment": "e⁻ + ZnHMe → ZnMe + H⁻", "eV": {"ωB97M-V": 2.65, "PBE0-D3(BJ)": 2.64, "r²SCAN-D4": 2.62, "B2GP-PLYP-D3(BJ)": 2.77, "CCSD(T)": 2.69}, "agreement": "They agree on its sign, and span 0.15 eV (6% of ωB97M-V's).", "of_which_eV": {"zero-point": -0.19, "spin–orbit": 0.0}}, {"ion pair": "e⁻ + ZnHMe → ZnMe⁺ + H⁻ + e⁻", "eV": {"ωB97M-V": 9.9, "PBE0-D3(BJ)": 9.95, "r²SCAN-D4": 10.07, "B2GP-PLYP-D3(BJ)": 10.0, "CCSD(T)": 9.92}, "agreement": "They agree on its sign, and span 0.17 eV (2% of ωB97M-V's).", "of_which_eV": {"zero-point": -0.16, "spin–orbit": 0.0}}]}, {"parts": [{"species": "ZnH", "name": "zinc monohydride", "spins": {"ZnH": "doublet", "ZnH⁺": "singlet", "ZnH⁻": "singlet"}, "in_ωB97M-V_eV": {"adiabatic ionisation energy": 7.82, "adiabatic electron affinity": 0.82}}, {"species": "CH3", "name": "methyl radical", "spins": {"CH3": "doublet", "CH3⁺": "singlet", "CH3⁻": "singlet"}, "in_ωB97M-V_eV": {"adiabatic ionisation energy": 9.74, "adiabatic electron affinity": 0.05}}], "thresholds": [{"bond dissociation energy at 0 K": "ZnHMe → ZnH + CH3", "eV": {"ωB97M-V": 3.15, "PBE0-D3(BJ)": 3.02, "r²SCAN-D4": 2.91, "B2GP-PLYP-D3(BJ)": 3.07, "CCSD(T)": 3.23}, "agreement": "They agree on its sign, and span 0.32 eV (10% of ωB97M-V's).", "of_which_eV": {"zero-point": -0.22, "spin–orbit": 0.0}}, {"dissociative ionisation": "e⁻ + ZnHMe → ZnH⁺ + CH3 + 2 e⁻", "eV": {"ωB97M-V": 10.97, "PBE0-D3(BJ)": 10.95, "r²SCAN-D4": 11.02, "B2GP-PLYP-D3(BJ)": 10.94, "CCSD(T)": 11.04}, "agreement": "They agree on its sign, and span 0.10 eV (1% of ωB97M-V's).", "of_which_eV": {"zero-point": -0.2, "spin–orbit": 0.0}, "dissociation_energy_of_ZnHMe⁺_into_these_in_ωB97M-V_eV": 1.47}, {"dissociative ionisation": "e⁻ + ZnHMe → ZnH + CH3⁺ + 2 e⁻", "eV": {"ωB97M-V": 12.89, "PBE0-D3(BJ)": 13.01, "r²SCAN-D4": 13.06, "B2GP-PLYP-D3(BJ)": 12.84, "CCSD(T)": 13.04}, "agreement": "They agree on its sign, and span 0.22 eV (2% of ωB97M-V's).", "of_which_eV": {"zero-point": -0.18, "spin–orbit": 0.0}, "dissociation_energy_of_ZnHMe⁺_into_these_in_ωB97M-V_eV": 3.39}, {"dissociative attachment": "e⁻ + ZnHMe → ZnH⁻ + CH3", "eV": {"ωB97M-V": 2.33, "PBE0-D3(BJ)": 2.25, "r²SCAN-D4": 2.17, "B2GP-PLYP-D3(BJ)": 2.35, "CCSD(T)": 2.38}, "agreement": "They agree on its sign, and span 0.21 eV (9% of ωB97M-V's).", "of_which_eV": {"zero-point": -0.26, "spin–orbit": 0.0}}, {"dissociative attachment": "e⁻ + ZnHMe → ZnH + CH3⁻", "eV": {"ωB97M-V": 3.1, "PBE0-D3(BJ)": 3.09, "r²SCAN-D4": 3.04, "B2GP-PLYP-D3(BJ)": 3.12, "CCSD(T)": 3.18}, "agreement": "They agree on its sign, and span 0.14 eV (5% of ωB97M-V's).", "of_which_eV": {"zero-point": -0.25, "spin–orbit": 0.0}}, {"ion pair": "e⁻ + ZnHMe → ZnH⁺ + CH3⁻ + e⁻", "eV": {"ωB97M-V": 10.92, "PBE0-D3(BJ)": 11.02, "r²SCAN-D4": 11.15, "B2GP-PLYP-D3(BJ)": 10.99, "CCSD(T)": 10.99}, "agreement": "They agree on its sign, and span 0.23 eV (2% of ωB97M-V's).", "of_which_eV": {"zero-point": -0.23, "spin–orbit": 0.0}}]}], "notes": ["In ωB97M-V the lowest dissociative ionisation here is e⁻ + ZnHMe → ZnMe⁺ + H + 2 e⁻, at 10.66 eV. It's the lowest in the other methods too.", "In ωB97M-V the lowest dissociative attachment here is e⁻ + ZnHMe → ZnH⁻ + CH3, at 2.33 eV. It's the lowest in the other methods too."]}, "structures": [{"species": "ZnHMe", "spin": "singlet", "in_ωB97X-D3(BJ)": {"parts": [{"part": "Zn", "count": 1, "Hirshfeld_charge_e": 0.42}, {"part": "H", "count": 1, "distances_Å": {"Zn–H": 1.542}, "Hirshfeld_charge_e": -0.18}, {"part": "Me", "count": 1, "distances_Å": {"Zn–C": 1.942}, "Hirshfeld_charge_e": -0.24}], "angles_degrees": {"C–Zn–H": [180]}, "zero_point_energy_eV": 1.131, "harmonic_wavenumbers_cm⁻¹": "435 435 571 703 704 1230 1464 1464 1923 3052 3129 3130", "atoms_Å": "Zn 0.000 0.000 0.000; H -0.494 -0.575 1.342; C 0.623 0.726 -1.690; H -0.081 0.508 -2.499; H 1.592 0.301 -1.971; H 0.740 1.812 -1.636"}}, {"species": "ZnHMe⁺", "spin": "doublet", "⟨S²⟩_in_ωB97M-V": 0.76, "starts_relaxed": {"by the learned potential": 18, "by DFT": 5}, "in_ωB97X-D3(BJ)": {"parts": [{"part": "Zn", "count": 1, "Hirshfeld_charge_e": 0.69, "Hirshfeld_spin": 0.15}, {"part": "H", "count": 1, "distances_Å": {"Zn–H": 1.533}, "Hirshfeld_charge_e": -0.01, "Hirshfeld_spin": 0.15}, {"part": "Me", "count": 1, "distances_Å": {"Zn–C": 2.188}, "Hirshfeld_charge_e": 0.32, "Hirshfeld_spin": 0.7}], "angles_degrees": {"C–Zn–H": [180]}, "zero_point_energy_eV": 1.045, "harmonic_wavenumbers_cm⁻¹": "233 234 315 398 400 1064 1397 1398 1899 3058 3228 3229", "atoms_Å": "Zn 0.000 0.000 0.000; H -0.733 -0.267 1.319; C 1.047 0.378 -1.883; H 0.300 -0.043 -2.556; H 1.943 -0.207 -1.677; H 1.109 1.463 -1.796"}}], "run_times": ["ωB97X-D3(BJ) relaxations of a neutral species, with its vibrations, and its single points in four functionals and with spin–orbit coupling, and its ions at that structure, its Hartree–Fock orbitals and its dipole in small fields, in PySCF, 5 runs (1 to 6 atoms): 6 to 249 s each on 4 vCPUs (AMD EPYC).", "CCSD(T) in a quadruple-zeta basis, in PySCF, 12 runs (2 to 6 atoms): 9 to 165 s each on 8 vCPUs (AMD EPYC, Intel Xeon).", "search over the ions' shapes, conformers and spins, with the learned potential OrbMol-v2, 3 runs (4 to 6 atoms): 16 to 24 s each on 4 vCPUs (AMD EPYC).", "ωB97X-D3(BJ) relaxations of a cation, with its vibrations, and its single points in four functionals and with spin–orbit coupling, in PySCF, 5 runs (1 to 6 atoms): 4 to 122 s each on 4 vCPUs (AMD EPYC).", "ωB97X-D3(BJ) relaxations of an anion, in PySCF (6 atoms): 103 s on 4 vCPUs (AMD EPYC).", "ωB97X-D3(BJ) relaxations of an anion, with its vibrations, and its single points in four functionals and with spin–orbit coupling, in PySCF, 4 runs (1 to 5 atoms): 4 to 119 s each on 4 vCPUs (AMD EPYC).", "CCSD(T) in a quadruple-zeta basis, in PySCF, 6 runs (1 to 4 atoms): 4 to 14 s each on 4 vCPUs (AMD EPYC)."]}